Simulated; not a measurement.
{"formula": "AcMg2Pt", "space_group": "Cmcm", "property": "electric field gradients and quadrupole couplings", "method": {"name": "r²SCAN", "program": "dft", "known_error": "These runs use's own PAW data, which differ from the ground state's."}, "notes": ["The gradients are for atoms at rest. Vzz is the tensor's principal value of largest size. A coupling is the size of eQVzz/h, for the isotope's tabulated quadrupole moment Q (Stone, IAEA, INDC(NDS)-0833, 2021).", "Spin–orbit coupling is left out, which can move the gradients at and beside Pt. In our tests it moved some heavy elements' by next to nothing, and Bi's in Bi₂Se₃ by over half.", "We haven't compared a gradient at Ac and Pt with measurement, so the known error doesn't cover it."], "caution": "Some of these results are doubtful; see the notes after them.", "values": {"sites": {"Ac": {"Vzz_1e21_V_per_m2": 16.7, "asymmetry": 0.5}, "Mg": {"Vzz_1e21_V_per_m2": 1.04, "asymmetry": 0.76, "isotope": "25Mg", "quadrupole_coupling_size_MHz": 4.99, "highest_NQR_line_MHz": 1.37}, "Pt": {"Vzz_1e21_V_per_m2": 29.1, "asymmetry": 0.71, "Vzz_axis": "along b (towards a neighbouring Ac)"}}}, "structure": {"cell": {"a": 4.36, "b": 10.931, "c": 8.368}, "sites": [["Ac", "4c", 0, 0.0567, 0.25], ["Mg", "8f", 0, 0.3366, 0.0573], ["Pt", "4c", 0, 0.7734, 0.25]], "relaxed_in": "r²SCAN", "starting_structure": "a calculated one from the Open Quantum Materials Database"}, "ground_state": {"method": "r²SCAN", "program": "dft", "energy_above_hull_meV_per_atom": 0, "magnetic_order": "none"}, "notes_on_the_results": {"notes": ["By Löwdin's projections in the DFT code, Pt's d orbitals hold 9.25 electrons, and dxy + dx²−y² − (dxz + dyz)/2 − dz² is +0.07, with z along the axis of Vzz. These counts move charge from anions to cations, so they compare only between sites with like neighbours, and to about 0.03 electron. A positive imbalance makes Vzz more positive, but uneven p orbitals, which aren't counted, often outweigh it.", "The gradient at Pt is what is left of large parts that cancel.", "At Ac and Mg, a coarser mesh of k-points may change the gradient by up to a quarter, or by 0.04 × 10²¹ V/m² where it is small."]}, "run_times": {"this_property": ["r²SCAN single point with electric field gradients (8 atoms, 1,920 k-points): 3.2 min on 4 vCPUs (Intel Xeon).", "r²SCAN single point with electric field gradients on a coarser k-mesh as a check (8 atoms, 1,024 k-points): 91 s on 4 vCPUs (Intel Xeon).", "r²SCAN single point (8 atoms, 480 k-points): 45 s on 4 vCPUs (Intel Xeon).", "Together these used 22 vCPU-minutes."]}}